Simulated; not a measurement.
{"material": "amorphous SiO₂/largely crystalline HfO₂ with an oxide layer of 75% Al and 25% W", "family": "dipole layers between amorphous silica and largely crystalline hafnia", "design": {"dopant": "W", "codopant": "Al", "share": 75}, "added_cations_1e14_per_cm2": {"Al": 5.44, "W": 1.81}, "method": "Learned potentials made this structure. NEP89 quenched the two films, and PET-MAD relaxed them, and then, with every mass set to 25 u, melted the middle of the stack at 5000 K, held it at 3200 K for 4.5 ps, cooled it to 1400 K in 9 ps and then to 100 K, and relaxed it. r²SCAN at 500 eV (PAW, Γ point, dipole correction) then relaxed it for up to 12 steps, towards 0.12 eV/Å. Atoms tagged 0 stayed where the potentials put them, and those tagged 2 moved as one body. The undoped stacks' and crystalline oxides' values were calculated beforehand in the DFT code, with the same PAW files. A threshold shift is the vacuum step of a blank, which is the same stack with a layer of HfO₂, less this stack's.", "check_against_measurements": "This method missed its check: for six elements, differences between mean shifts were 0.32 V off, where 0.25 was allowed and predicting no change gives 0.44. That supports a large change's direction, and not its size. The other quantities are unchecked. Measured with Al alone, in other stacks: +40 mV for each 10¹⁴/cm² (Suarez-Segovia et al., IEEE Electron Device Letters), and +0.12 V for 0.56 nm of its oxide (Zheng et al., IEEE Transactions on Electron Devices, 2022). No measured shift was compared for W.", "limits": "There is no silicon channel, gate metal or fixed charge, and the layer was put at the interface by hand. The potentials have no explicit long-range electrostatics. PET-MAD's energies favour large dipoles more than r²SCAN's do, so it probably exaggerates differences between layers. The slab's free faces can set its gap. The melt's height is fixed by an assumed volume for each oxide, which the added thickness mostly repeats.", "note": "This is one small glass. Its step scatters from glass to glass by 0.6 to 1.2 V, depending on the layer, so only the mean of many is a prediction. A state's shares are as the DFT code divides it among the atoms, and another division would give other shares.", "zero_of_the_shifts": "The blank only adds HfO₂ to HfO₂, which should shift nothing, yet its vacuum step lies 0.26 ± 0.05 V from that of the stack with no layer, for an unknown cause. So the zero of these shifts is unsure by about that much, and those from the blank were mostly more negative than the measured ones.", "threshold_shift_of_all_cells_V": {"mean": 0.065, "standard_error": 0.077, "cells": 125, "mean_from_the_stack_with_no_layer": 0.329}, "r2SCAN": {"vacuum_step_hafnia_less_silica_eV": -2.744, "slab_gap_eV": 3.253, "highest_filled_state_shares": {"Si": 0.03, "O": 0.96, "Hf": 0.0, "Al": 0.01, "W": 0.0}, "lowest_empty_state_shares": {"Si": 0.0, "O": 0.39, "Hf": 0.05, "Al": 0.02, "W": 0.54}, "threshold_shift_V": 1.271, "largest_force_left_eV_per_angstrom": 0.108, "dopants": {"Al": {"effective_coordination_number": 4.04, "oxygen_bond_angstrom": 1.769, "share_of_its_oxygens_on_Si": 0.33, "share_of_its_oxygens_on_Hf": 0.33}, "W": {"effective_coordination_number": 4.4, "oxygen_bond_angstrom": 1.836, "share_of_its_oxygens_on_Si": 0.1, "share_of_its_oxygens_on_Hf": 0.5}}, "Si_O_Si_bridges": 42, "oxygens_on_one_Si": 12, "O_O_bonds": 0}, "structure_from_the_learned_potentials": {"cell_angstrom": [10.5, 10.5, 29.0], "elements": "Si Si O O O O O Si O O Si O O O Si O O O Si O O Si Si O O O O Si O O O O Si O Si O Si O Si O O O O O Si O Si Si Si O O Si Si O O O O O O Si O O O O O Si O Si Si O Si O O O O Hf O Hf Hf Hf O O O O O O Hf Hf Hf O O O Hf Hf Hf O O O O O Hf O O O O Hf Hf O O Hf O Hf O O O Hf Hf O O O Hf Hf O O Hf O Hf Hf O Hf O Hf O O O O O O O O O O O O Al O O Al O Al O O O O W O Al O O Al Al O O O O W O", "tags": "00011101010000001100100100011011000111101101111110000000010110110001011022212212211211211212211211212222111122221212121212111122212211111111222211111111111111111111111", "positions_angstrom": [[7.484, 8.54, 6.252], [7.099, 0.85, 6.241], [1.597, 6.34, 5.91], [5.257, 0.324, 11.944], [5.476, 3.753, 12.18], [8.43, 9.708, 11.553], [4.735, 9.194, 8.919], [1.611, 7.881, 11.174], [6.748, 2.186, 5.374], [0.082, 0.618, 11.097], [2.865, 2.581, 6.377], [6.34, 3.605, 7.485], [8.898, 7.745, 6.299], [1.711, 3.65, 5.94], [1.023, 4.974, 6.552], [5.766, 0.5, 7.141], [4.192, 5.847, 12.585], [8.017, 4.463, 11.872], [5.43, 6.338, 6.016], [4.28, 2.982, 5.737], [6.992, 2.248, 10.899], [6.027, 9.98, 8.391], [9.657, 0.68, 8.071], [10.286, 3.15, 11.459], [5.428, 6.012, 7.631], [2.886, 7.628, 7.867], [1.308, 4.886, 8.154], [3.959, 4.33, 12.062], [1.607, 6.46, 10.371], [9.919, 5.189, 6.36], [6.642, 0.177, 9.668], [10.086, 5.585, 12.798], [6.574, 5.019, 8.268], [10.076, 2.051, 8.865], [5.82, 3.424, 5.944], [1.885, 2.152, 10.192], [5.828, 1.123, 10.69], [2.953, 3.437, 13.009], [2.216, 6.346, 18.648], [6.456, 7.503, 5.586], [4.549, 1.768, 9.92], [9.875, 5.211, 10.109], [7.07, 8.876, 7.8], [1.933, 7.813, 12.774], [6.73, 3.811, 11.173], [6.44, 4.709, 9.835], [9.607, 4.625, 11.602], [2.381, 3.258, 14.534], [9.744, 9.801, 10.67], [3.097, 2.569, 7.977], [2.08, 8.963, 5.781], [1.762, 10.338, 6.611], [2.645, 7.499, 6.262], [8.332, 1.097, 7.261], [2.472, 10.2, 8.055], [7.482, 9.965, 5.441], [10.321, 6.966, 8.31], [2.65, 8.791, 10.321], [4.007, 6.961, 5.573], [0.582, 5.876, 9.264], [1.463, 1.941, 14.918], [2.395, 1.121, 5.856], [9.451, 9.943, 9.086], [3.516, 4.09, 10.48], [0.201, 0.15, 6.941], [9.241, 6.435, 7.189], [7.943, 5.784, 7.881], [0.302, 2.047, 10.384], [3.154, 8.936, 8.789], [0.124, 8.487, 11.018], [3.27, 2.699, 9.605], [5.884, 4.93, 5.288], [5.497, 4.172, 21.695], [5.499, 7.673, 21.689], [8.024, 0.679, 21.89], [10.294, 7.544, 19.712], [8.021, 7.677, 21.886], [4.24, 0.672, 23.273], [2.572, 9.332, 18.231], [9.49, 4.175, 23.284], [2.77, 7.669, 21.88], [0.728, 7.078, 15.021], [2.655, 5.206, 17.686], [0.25, 0.685, 21.691], [9.316, 2.249, 19.154], [4.557, 0.52, 14.658], [4.242, 4.17, 23.278], [5.202, 0.974, 19.596], [7.712, 9.305, 18.035], [5.53, 2.424, 23.652], [1.184, 2.395, 20.033], [0.246, 4.173, 21.702], [9.49, 7.676, 23.273], [10.26, 4.043, 19.65], [0.078, 0.675, 15.623], [3.091, 2.418, 23.707], [9.316, 9.217, 19.292], [1.446, 5.837, 20.015], [0.282, 9.427, 23.636], [4.034, 0.579, 17.449], [1.658, 9.423, 22.168], [0.248, 7.671, 21.691], [2.774, 0.676, 21.882], [3.091, 9.42, 23.694], [6.169, 5.928, 20.073], [0.215, 0.701, 19.48], [5.844, 4.108, 19.268], [4.41, 2.722, 19.194], [8.34, 5.931, 23.706], [9.494, 0.677, 23.276], [5.501, 0.683, 21.693], [1.654, 2.423, 22.181], [1.13, 7.526, 18.172], [5.53, 9.424, 23.64], [1.139, 0.247, 17.72], [6.906, 5.925, 22.178], [8.029, 2.111, 17.557], [8.022, 4.176, 21.898], [0.239, 4.441, 17.839], [3.092, 5.926, 23.704], [5.318, 7.809, 19.666], [6.909, 9.427, 22.176], [6.607, 0.653, 18.161], [8.205, 7.91, 16.559], [7.114, 6.026, 16.815], [1.338, 9.656, 14.73], [4.239, 7.67, 23.268], [1.654, 5.92, 22.18], [8.343, 9.426, 23.704], [10.302, 4.259, 15.993], [0.28, 5.927, 23.652], [6.906, 2.427, 22.183], [6.69, 9.33, 19.997], [4.157, 9.68, 19.493], [6.774, 2.458, 20.038], [9.344, 0.213, 14.251], [6.448, 7.543, 18.07], [2.873, 8.587, 16.384], [1.392, 9.484, 20.019], [6.404, 2.098, 16.136], [8.342, 2.425, 23.712], [5.53, 5.924, 23.645], [0.282, 2.422, 23.655], [2.77, 4.172, 21.895], [7.251, 8.286, 15.06], [8.877, 5.555, 15.482], [6.239, 6.773, 15.031], [9.695, 6.587, 14.158], [6.273, 9.565, 16.257], [3.769, 5.027, 16.384], [3.458, 7.348, 18.975], [1.293, 4.456, 14.806], [8.943, 0.269, 17.156], [9.293, 5.881, 19.717], [2.185, 8.094, 14.693], [8.695, 7.985, 13.945], [8.448, 9.624, 13.238], [9.44, 2.492, 16.108], [4.179, 8.448, 13.834], [5.111, 9.892, 13.348], [4.687, 6.728, 14.005], [3.458, 6.347, 15.197], [6.755, 9.455, 13.796], [5.332, 5.116, 17.292], [7.566, 4.168, 17.898], [5.352, 0.642, 16.233], [3.598, 3.488, 15.579]]}, "structure_after_r2SCAN": {"cell_angstrom": [10.5, 10.5, 29.0], "elements": "Si Si O O O O O Si O O Si O O O Si O O O Si O O Si Si O O O O Si O O O O Si O Si O Si O Si O O O O O Si O Si Si Si O O Si Si O O O O O O Si O O O O O Si O Si Si O Si O O O O Hf O Hf Hf Hf O O O O O O Hf Hf Hf O O O Hf Hf Hf O O O O O Hf O O O O Hf Hf O O Hf O Hf O O O Hf Hf O O O Hf Hf O O Hf O Hf Hf O Hf O Hf O O O O O O O O O O O O Al O O Al O Al O O O O W O Al O O Al Al O O O O W O", "tags": "00011101010000001100100100011011000111101101111110000000010110110001011022212212211211211212211211212222111122221212121212111122212211111111222211111111111111111111111", "positions_angstrom": [[7.484, 8.54, 6.252], [7.099, 0.85, 6.241], [1.597, 6.34, 5.91], [5.181, 0.31, 11.805], [5.446, 3.786, 12.154], [8.379, 9.684, 11.421], [4.735, 9.194, 8.919], [1.581, 7.856, 11.101], [6.748, 2.186, 5.374], [0.076, 0.582, 11.074], [2.865, 2.581, 6.377], [6.34, 3.605, 7.485], [8.898, 7.745, 6.299], [1.711, 3.65, 5.94], [1.023, 4.974, 6.552], [5.766, 0.5, 7.141], [4.108, 5.867, 12.434], [8.01, 4.443, 11.884], [5.43, 6.338, 6.016], [4.28, 2.982, 5.737], [6.988, 2.249, 10.935], [6.027, 9.98, 8.391], [9.657, 0.68, 8.071], [10.281, 3.11, 11.46], [5.428, 6.012, 7.631], [2.886, 7.628, 7.867], [1.308, 4.886, 8.154], [3.929, 4.342, 11.945], [1.61, 6.435, 10.335], [9.919, 5.189, 6.36], [6.671, 0.219, 9.626], [10.072, 5.477, 12.855], [6.574, 5.019, 8.268], [10.076, 2.051, 8.865], [5.82, 3.424, 5.944], [1.898, 2.134, 10.203], [5.828, 1.15, 10.626], [2.919, 3.414, 12.851], [1.97, 6.326, 18.358], [6.456, 7.503, 5.586], [4.579, 1.832, 9.869], [9.875, 5.204, 10.127], [7.07, 8.876, 7.8], [1.86, 7.736, 12.697], [6.718, 3.817, 11.17], [6.447, 4.712, 9.837], [9.598, 4.58, 11.596], [2.356, 3.216, 14.364], [9.734, 9.777, 10.615], [3.097, 2.569, 7.977], [2.08, 8.963, 5.781], [1.762, 10.338, 6.611], [2.645, 7.499, 6.262], [8.332, 1.097, 7.261], [2.472, 10.2, 8.055], [7.482, 9.965, 5.441], [10.321, 6.966, 8.31], [2.636, 8.795, 10.319], [4.007, 6.961, 5.573], [0.567, 5.858, 9.247], [1.363, 1.943, 14.69], [2.395, 1.121, 5.856], [9.47, 9.915, 9.04], [3.503, 4.123, 10.375], [0.201, 0.15, 6.941], [9.241, 6.435, 7.189], [7.943, 5.784, 7.881], [0.312, 2.018, 10.373], [3.154, 8.936, 8.789], [0.094, 8.455, 10.976], [3.261, 2.702, 9.574], [5.884, 4.93, 5.288], [5.135, 4.166, 21.369], [5.137, 7.666, 21.362], [7.663, 0.673, 21.563], [10.041, 7.533, 19.36], [7.66, 7.671, 21.56], [3.878, 0.666, 22.946], [2.335, 9.318, 17.999], [9.128, 4.168, 22.958], [2.408, 7.663, 21.553], [0.61, 7.085, 14.939], [2.472, 5.16, 17.461], [-0.112, 0.679, 21.365], [8.989, 2.266, 18.892], [4.36, 0.495, 14.413], [3.88, 4.164, 22.952], [4.932, 0.999, 19.248], [7.475, 9.358, 17.803], [5.168, 2.418, 23.326], [0.845, 2.367, 19.71], [-0.116, 4.166, 21.375], [9.129, 7.669, 22.947], [9.963, 4.019, 19.299], [0.002, 0.668, 15.434], [2.729, 2.412, 23.381], [9.038, 9.221, 19.092], [1.138, 5.84, 19.697], [-0.08, 9.421, 23.309], [3.887, 0.643, 17.203], [1.297, 9.417, 21.842], [-0.114, 7.665, 21.364], [2.412, 0.669, 21.556], [2.73, 9.414, 23.367], [5.92, 5.934, 19.772], [-0.152, 0.666, 19.101], [5.57, 4.106, 18.985], [4.127, 2.749, 18.878], [7.979, 5.924, 23.38], [9.132, 0.67, 22.95], [5.139, 0.676, 21.367], [1.293, 2.416, 21.855], [0.915, 7.511, 17.842], [5.168, 9.417, 23.314], [0.963, 0.254, 17.424], [6.545, 5.919, 21.852], [7.848, 2.158, 17.18], [7.66, 4.17, 21.572], [0.02, 4.343, 17.491], [2.73, 5.919, 23.378], [5.058, 7.808, 19.343], [6.547, 9.421, 21.85], [6.413, 0.728, 17.848], [8.072, 7.956, 16.381], [6.985, 6.019, 16.637], [1.256, 9.641, 14.564], [3.877, 7.664, 22.942], [1.292, 5.914, 21.854], [7.981, 9.42, 23.378], [10.198, 4.217, 15.622], [-0.081, 5.921, 23.326], [6.544, 2.42, 21.857], [6.394, 9.369, 19.682], [3.895, 9.673, 19.219], [6.449, 2.44, 19.765], [9.205, 0.12, 14.157], [6.246, 7.561, 17.801], [2.824, 8.588, 16.212], [1.078, 9.465, 19.707], [6.271, 2.101, 15.77], [7.981, 2.419, 23.386], [5.168, 5.918, 23.318], [-0.08, 2.416, 23.329], [2.409, 4.165, 21.569], [7.111, 8.274, 14.882], [8.747, 5.575, 15.349], [6.125, 6.754, 14.86], [9.582, 6.615, 14.072], [6.104, 9.59, 16.018], [3.608, 4.975, 16.173], [3.198, 7.314, 18.755], [1.366, 4.464, 14.714], [8.871, 0.32, 17.08], [9.012, 5.899, 19.287], [2.084, 8.064, 14.559], [8.554, 7.953, 13.774], [8.323, 9.592, 13.088], [9.297, 2.465, 15.769], [4.073, 8.43, 13.689], [4.985, 9.848, 13.162], [4.583, 6.726, 13.855], [3.344, 6.338, 15.035], [6.628, 9.423, 13.608], [5.165, 5.119, 17.066], [7.37, 4.135, 17.672], [5.183, 0.675, 15.963], [3.585, 3.392, 15.411]]}, "run_times": ["melt and quench of 2 cells with the learned potential PET-MAD, 64 runs (167 atoms): 2,477 to 5,431 s each on 4 vCPUs (AMD EPYC, Intel Xeon).", "r²SCAN relaxation, 128 runs (167 atoms): 90 to 1,024 s each on 16 vCPUs (AMD EPYC, Intel Xeon).", "HSE06 single point, 4 runs (167 atoms): 403 to 511 s each on 16 vCPUs (AMD EPYC)."]}